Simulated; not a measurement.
{"formula": "C10H10AuClN2S2", "space_group": "C2/c", "property": "Bader charges", "method": {"name": "r²SCAN+rVV10, with Bader's analysis of the density", "program": "our DFT code", "known_error": "In our tests on over 100 crystals, our DFT code's and VASP's mean charges of an element differed by 0.01 e in the median, and by about 0.3 e at most, in perchlorates, where our DFT code's match a calculation with all the electrons."}, "notes": ["Sites are numbered by element in the order of the structure's list, and are given only where an element's atoms differ by 0.05 e or more.", "A Bader charge is not an oxidation state: in a salt it's usually smaller, and in an alloy it also counts how the atoms share the space.", "Our own script averages the atoms' charges, and gives any maximum of the density on a bond between two like atoms of a non-metal or metalloid to those atoms.", "The values leave out spin–orbit coupling.", "The remaining notes are on the crystal's structure and ground state.", "In a crystal of molecules, the gap in r²SCAN+rVV10 was typically 35 to 45% narrower than by G₀W₀ in our tests."], "structure": {"cell": {"a": 10.021, "b": 10.643, "c": 11.61, "beta": 97.54}, "sites": [["N", "8f", 0.2135, 0.0669, 0.3977], ["H", "8f", 0.013, 0.3161, 0.8586], ["H", "8f", 0.1303, 0.0251, 0.3487], ["H", "8f", 0.1317, 0.0435, 0.5517], ["H", "8f", 0.1651, 0.3726, 0.3267], ["H", "8f", 0.1977, 0.4053, 0.7507], ["Au", "4c", 0.25, 0.25, 0], ["C", "8f", 0.0564, 0.3397, 0.4738], ["C", "8f", 0.0673, 0.3499, 0.5958], ["C", "8f", 0.1676, 0.3799, 0.4201], ["C", "8f", 0.1829, 0.3966, 0.6569], ["C", "8f", 0.2198, 0.0737, 0.514], ["S", "8f", 0.081, 0.2774, 0.1121], ["Cl", "4e", 0, 0.9157, 0.25]], "relaxed_in": "r²SCAN+rVV10", "starting_structure": "a measured one from the Crystallography Open Database"}, "values": {"mean_charges_e": {"N": -1.38, "H": 0.19, "Au": 0.09, "C": 0.16, "S": -0.09, "Cl": -0.75}, "charges_of_unlike_sites_e": {"H1": 0.1, "H2": 0.52, "H3": 0.14, "H4": 0.11, "H5": 0.1, "C1": -0.19, "C2": 0.04, "C3": 0.02, "C4": 0.48, "C5": 0.47}, "mean_basin_volumes_Å3": {"N": 13.2, "H": 5.5, "Au": 30.5, "C": 10.3, "S": 27.9, "Cl": 36.4}}, "ground_state": {"method": "r²SCAN+rVV10", "program": "our DFT code", "energy_above_hull_meV_per_atom": 188, "magnetic_order": "none"}, "run_times": {"this_property": ["Our DFT code, r²SCAN+rVV10 single point with Bader charges (52 atoms, 72 k-points): 28 s on 16 vCPUs (AMD EPYC)."]}}